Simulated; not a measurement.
{"formula": "U2Co2In", "space_group": "P4/mbm", "property": "magnetic ground state among collinear orders", "method": {"name": "r²SCAN", "program": "dft", "known_error": "On compounds of Ce, Yb and the actinides in our tests, it told rightly whether a magnet has a net moment or is an antiferromagnet in 29 of 41, and gave moments to 30 of 43 that have no magnetic order."}, "notes": ["The moments are spins alone, and a site's is that within a sphere whose radius is about 0.4 of its atom's shortest bond.", "The values with spin–orbit coupling rest on a further run, with no atom moved and the spins started along c. All the others leave it out. A small change in an actinide's spin doesn't show that the coupling matters little.", "The polarisation is averaged over about 0.1 eV.", "Moments that are too large can reverse the polarisation's sign, as they do in iron.", "r²SCAN puts the magnetic metals Cr, Fe and Co too low in energy beside many of their compounds, so one that has been made can seem unstable, most of all where that element is among its competing phases.", "A partly filled 5f shell has several states in r²SCAN, and a calculation can end in one that is up to 0.1 eV per atom above the lowest, with another gap and another ranking of the magnetic orders. In our tests, r²SCAN's volumes for metals with moments on uranium ran from 4% too small to 7% too large.", "The moments on uranium are the spins alone, without the orbital moment, which opposes the spin and is usually as large or larger. The real moments on uranium, and their order, may be quite different, and in many such metals they vanish.", "In our tests r²SCAN made most magnetic metals' net moments too large, a few by over half. A weak moment can be several times too large, and even a large one may not be real.", "DFT can miss strong correlation in the 5f bands of uranium, so the real states at the Fermi level may be quite different."], "caution": "Some of these results are doubtful; see the notes after them.", "values": {"magnetic_order": "ferrimagnetic", "kind_of_order_is_decided_in_this_method": true, "net_moment_μB_per_formula_unit": 3.17, "magnetisation_T": 0.39, "site_moments_μB": {"U": 1.89, "Co": -0.94}, "spin_polarisation_at_fermi_level_percent": 39, "with_spin_orbit": {"sizes_of_spin_moments_μB": {"U": 1.67, "Co": 0.87}, "net_spin_moment_μB_per_formula_unit": 2.77}, "without_it_on_the_same_k_points": {"sizes_of_spin_moments_μB": {"U": 1.91, "Co": 0.92}, "net_spin_moment_μB_per_formula_unit": 3.26}, "list_of_orders": [{"order": "the ground state's order (spins opposed in all of the Co–U pairs at 2.69 Å, all at 2.81 Å, none of the U–U pairs at 3.39 Å and none at 3.42 Å)", "energy_meV_per_magnetic_atom": 0}, {"order": "spins opposed in 3/4 of the Co–U pairs at 2.69 Å, 3/4 at 2.81 Å, none of the U–U pairs at 3.39 Å and half at 3.42 Å (0.3 to 1.0 μB on Co)", "energy_meV_per_magnetic_atom": 41}, {"order": "spins opposed in 3/4 of the Co–U pairs at 2.69 Å, 3/4 at 2.81 Å, none of the U–U pairs at 3.39 Å and half at 3.42 Å (0.4 to 1.0 μB on Co)", "energy_meV_per_magnetic_atom": 41}]}, "structure": {"cell": {"a": 7.436, "c": 3.39}, "sites": [["U", "4g", 0.1625, 0.6625, 0], ["Co", "4h", 0.3615, 0.8615, 0.5], ["In", "2b", 0, 0, 0.5]], "relaxed_in": "r²SCAN", "starting_structure": "a calculated one from the Materials Project"}, "measured": ["Measurements find no magnetic order (quoted by Pospíšil et al., arXiv:2001.04196, 2020)."], "ground_state": {"method": "r²SCAN", "program": "dft", "energy_above_hull_meV_per_atom": 97}, "notes_on_the_results": {"notes": ["By their coarse meshes of k-points, the list's energies can be several meV off.", "Spins are opposed in all of the Co–U pairs at 2.69 Å and in all at 2.81 Å.", "This is the lowest state found from 47 collinear starts. The list's distances and energies, per U or Co atom, are from rougher runs with fewer k-points, on the structure relaxed from parallel spins. Some spins of a parallel start turned over by themselves, so there is no relaxed parallel state to compare with. The list leaves out further states, from +42 up."]}}